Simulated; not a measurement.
{"material": "amorphous Si₆₉Ca₃₁ oxynitride with 52% N", "nominal_atomic_percent": {"Ca": 13.24, "N": 29.79, "O": 27.5, "Si": 29.47}, "how_its_cells_were_made": "The learned potential PET-MAD-S 1.6 cooled 6 melts of about 101 atoms (starting temperature 3700 to 4200 K) at 81 to 92 K/ps, with its pressure corrected to DFT's, to 45% of their starting temperature, and then to 300 K in a few ps. VASP, in r²SCAN+rVV10 without spin, then relaxed each glass's atoms and volume at 0 K. Springs kept the hot anions from pairing. So fast a quench leaves more disorder than a real glass has, and the composition may really crystallise or unmix.", "cells": 6, "density": {"method": "The volume that VASP's r²SCAN+rVV10 gave after the learned potential's quench.", "known_error": "It was 4% from the measured density (root mean square) in 45 oxide glasses and dense films.", "g_per_cm3": 2.84}, "thermal_conductivity": {"method": "Calculated by the harmonic theory of Allen and Feldman, in r²SCAN+rVV10 without spin, by our plane-wave PAW DFT code. That relaxed each cell's atoms again at its volume, to 0.003 eV/Å, and found its force constants by perturbation theory, at 500 eV and Γ. They were interpolated to 4×4×4 wavevectors, with the long-ranged forces of the Born charges. A mode's diffusivity sums its couplings to the others by the heat flux, and we gave that sum's delta function a Gaussian's standard deviation of 1.4 to 1.5 meV, which is four spacings of the lower half of the modes. The modes have Bose–Einstein statistics, and the structure is frozen at every temperature. Anharmonicity, the long free paths of sound waves, any electrons' heat and a film's interfaces are left out.", "known_error": "It usually reads low, and it failed its check on films. For about 55 bulk oxide glasses at room temperature, it gave a median 0.8 of the measured value, and 0.65 to 1.1 for eight in ten. About a quarter of those were measured as diffusivities, which we multiplied by our own heat capacities. For 19 oxide and nitride films the median was 0.8 too, but that range was 0.5 to 1.6, and it predicted the changes between one laboratory's films no better than assuming none. In–Zn and In–Ga–Zn oxides read 0.45 to 0.75, and no oxide of Hf or Zr could be checked. Other temperatures are nearly unchecked, and the cold values can be much lower still, as Si₃N₄'s was at 100 K.", "numerical_tests": "In tests on three to fourteen oxide cells each, other k-points, a higher cutoff or HSE06 moved the value at 300 K by under 2%. Twice the atoms moved Al₂O₃'s by 2%, and SiO₂'s by −1 ± 8%. VASP's force constants, with our own sum, agreed within 3% in two cells.", "at_300_k_w_per_m_k": 0.932, "its_standard_error_over_the_cells": 0.04, "by_cell_at_300_k_w_per_m_k": {"1": 0.842, "2": 0.854, "3": 0.901, "4": 1.06, "5": 0.928, "6": 1.01}, "thermal_diffusivity_at_300_k_mm2_per_s": 0.465, "by_temperature_w_per_m_k": {"100 K": 0.43, "150 K": 0.624, "200 K": 0.761, "250 K": 0.859, "300 K": 0.932, "400 K": 1.03, "500 K": 1.09, "600 K": 1.13}}, "minimum_thermal_conductivity": {"method": "Cahill and Pohl's formula, for comparison, with the speeds of sound from Voigt's averages of VASP's r²SCAN+rVV10 elastic constants. For those a learned potential proposed how the ions follow a strain.", "known_error": "For about 75 oxides and nitrides, the value at 300 K was a median 1.0 times the measured one, and 0.7 to 1.6 for eight in ten. Such cells' Young's moduli average about a fifth under the measured ones, so the speeds are probably a tenth low.", "longitudinal_and_transverse_speeds_km_per_s": [7.14, 3.99], "at_300_k_w_per_m_k": 1.2, "at_high_temperature_w_per_m_k": 1.5}, "thermodynamics": {"method": "Our harmonic sums over the same r²SCAN+rVV10 modes of our DFT code, at constant volume.", "known_error": "They weren't checked against measurements. They leave out anharmonicity, expansion, the glass transition and the configurational entropy.", "heat_capacity_j_per_g_k": {"100 K": 0.241, "150 K": 0.391, "200 K": 0.517, "250 K": 0.621, "300 K": 0.706, "400 K": 0.831, "500 K": 0.912, "600 K": 0.966}, "vibrational_entropy_at_300_k_j_per_k_and_mole_of_atoms": 14.3, "zero_point_energy_mev_per_atom": 95.6}, "vibrations": {"method": "Our sums over the same harmonic r²SCAN+rVV10 modes and Allen–Feldman diffusivities of our DFT code, with the cells pooled. A participation ratio is 1 where all atoms share a mode's energy equally.", "known_error": "They weren't checked against measurements. In four cells of various glasses, VASP's wavenumbers agreed within about 5 cm⁻¹ (root mean square). So small a cell describes the lowest band poorly, and overstates a localised mode's participation ratio.", "columns": ["per cent of the modes", "their mean diffusivity in mm²/s", "per cent of the conductivity at 300 K", "their mean participation ratio at Γ", "per cent of the infrared intensity at Γ, by the Born charges of every cell"], "by_wavenumber_per_cm": {"0 to 100": [4.1, 0.964, 13.5, 0.22, 0.7], "100 to 200": [13.2, 0.622, 26.9, 0.3, 2.5], "200 to 300": [14.1, 0.516, 22.2, 0.41, 3.9], "300 to 400": [13.0, 0.444, 15.7, 0.47, 5.0], "400 to 500": [12.0, 0.375, 10.7, 0.43, 8.4], "500 to 600": [7.6, 0.277, 4.2, 0.37, 6.1], "600 to 700": [6.7, 0.205, 2.2, 0.26, 5.5], "700 to 800": [6.8, 0.17, 1.5, 0.24, 11.1], "800 to 900": [6.7, 0.162, 1.1, 0.18, 18.6], "900 to 1000": [6.6, 0.194, 1.0, 0.16, 17.9], "1000 to 1100": [5.7, 0.22, 0.7, 0.14, 13.4], "1100 to 1200": [2.9, 0.182, 0.2, 0.08, 5.6], "1200 to 1300": [0.6, 0.071, 0.0, 0.04, 1.0], "1300 to 1400": [0.1, 0.038, 0.0, 0.02, 0.2]}}, "dielectric_response": {"method": "Perturbation theory in r²SCAN+rVV10 by our DFT code, on a shifted 2×2×2 mesh, with the ions' part from the harmonic modes at Γ. One soft mode can dominate that part in a cell, so these are medians over every cell.", "known_error": "These weren't themselves checked against measurements. In 356 oxide cells both constants were a median 2% above those of a method in VASP, whose static constant erred by about 25% against measured oxides. That one was 1.6 to 1.8 times too high for five of nine films with much La or Zr, and only 0.4 to 0.6 of the four highest measured constants, those of Nb₂O₅, SrTa₂O₆, LaLuO₃ and a bismuth borate.", "electronic_dielectric_constant": 3.32, "static_dielectric_constant": 9.93, "mean_born_charges_e": {"Ca": 2.4, "N": -2.3, "O": -1.97, "Si": 3.09}}, "run_times": ["r²SCAN+rVV10 relaxation, perturbation theory with a field and Allen–Feldman sums in our DFT code, 6 runs (100 to 101 atoms): 435 to 476 s each on 16 vCPUs (AMD EPYC)."]}